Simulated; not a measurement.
{"material": "amorphous Nb₆₂Bi₃₈ oxide", "nominal_atomic_percent": {"Bi": 12.18, "Nb": 19.87, "O": 67.95}, "how_its_cells_were_made": "The learned potential PET-MAD-S 1.6 cooled 6 melts of about 100 atoms (starting temperature 3600 to 4000 K) at 80 to 87 K/ps, with its pressure corrected to DFT's, to 45% of their starting temperature, and then to 300 K in a few ps. VASP, in r²SCAN+rVV10 without spin, then relaxed each glass's atoms and volume at 0 K. Springs kept the hot anions from pairing. So fast a quench leaves more disorder than a real glass has, and the composition may really crystallise or unmix.", "cell": "Number 4 of 6. One cell's values scatter about the glass's.", "atoms_in_the_cell": {"Bi": 12, "Nb": 20, "O": 68}, "structure": {"method": "A learned potential's quench, last relaxed in r²SCAN+rVV10 by our DFT code.", "cubic_cell_side_angstrom": 11.183, "positions_angstrom": {"Bi": [[7.22, 2.49, 9.45], [9.22, 4.48, 3.94], [7.9, 8.06, 9.61], [9.34, 0.73, 5.54], [6.65, 2.75, 5.65], [2.17, 10.62, 0.12], [5.53, 10.68, 3.57], [5.74, 10.38, 11.15], [7.54, 5.78, 7.13], [0.29, 1.53, 2.67], [3.94, 7.27, 9.93], [2.98, 5.3, 1.32]], "Nb": [[1.73, 4.05, 4.58], [3.38, 2.61, 9.96], [2.59, 9.83, 7.78], [0.17, 7.8, 9.41], [10.77, 9.03, 3.43], [10.15, 6.03, 0.94], [11.11, 6.8, 6.46], [9.51, 10.78, 0.13], [6.55, 5.14, 0.36], [6.34, 10.75, 7.48], [0.23, 4.4, 9.73], [3.33, 1.74, 6.13], [4.8, 8.28, 5.87], [7.55, 2.09, 2.17], [6.15, 5.71, 3.51], [8.09, 8.13, 2.29], [3.83, 2.15, 2.32], [2.44, 4.63, 7.59], [3.0, 8.3, 2.53], [0.15, 1.51, 8.79]], "O": [[10.0, 7.5, 7.76], [3.73, 7.4, 0.98], [8.96, 8.94, 3.93], [5.8, 8.4, 10.22], [6.9, 3.24, 0.46], [7.3, 0.94, 3.68], [6.24, 0.38, 9.19], [1.53, 7.49, 10.55], [10.3, 6.18, 10.11], [4.84, 5.4, 10.9], [1.23, 2.29, 10.24], [5.07, 6.85, 4.45], [3.57, 3.12, 0.66], [0.6, 3.43, 8.03], [4.07, 1.74, 4.25], [8.83, 4.9, 1.39], [11.07, 10.87, 3.79], [9.96, 3.35, 9.73], [5.14, 2.92, 9.51], [8.85, 2.81, 5.37], [8.68, 7.42, 0.56], [3.58, 0.81, 10.46], [1.38, 0.05, 8.7], [3.34, 3.83, 5.87], [0.15, 8.1, 5.05], [2.55, 0.04, 6.38], [9.78, 5.7, 5.86], [10.42, 7.11, 2.47], [3.8, 9.87, 1.34], [9.37, 2.39, 2.63], [10.4, 9.18, 10.22], [1.42, 5.45, 5.95], [10.58, 1.23, 7.1], [6.09, 9.75, 5.47], [0.17, 4.33, 3.65], [2.52, 0.93, 2.01], [4.91, 4.82, 2.38], [7.03, 3.72, 3.12], [2.41, 4.43, 9.67], [7.34, 5.54, 9.97], [11.02, 0.42, 0.97], [6.56, 6.6, 1.69], [5.49, 1.4, 1.84], [2.97, 2.56, 7.92], [3.18, 9.49, 9.56], [1.08, 8.63, 7.91], [5.0, 1.19, 6.69], [0.41, 4.78, 0.55], [7.02, 3.73, 7.58], [6.87, 5.01, 5.28], [4.63, 9.79, 7.5], [0.82, 5.93, 8.26], [3.93, 9.03, 4.04], [7.55, 9.48, 7.87], [9.91, 0.63, 9.73], [1.43, 2.31, 5.11], [3.76, 5.74, 7.86], [7.87, 9.83, 10.75], [9.6, 9.53, 1.7], [1.29, 9.05, 2.3], [5.86, 7.23, 6.98], [2.71, 3.69, 3.0], [7.56, 0.92, 6.75], [2.49, 6.61, 3.12], [6.67, 9.34, 2.18], [7.85, 6.74, 3.64], [3.06, 8.28, 6.52], [8.15, 0.84, 0.78]]}}, "density": {"method": "The volume that VASP's r²SCAN+rVV10 gave after the learned potential's quench.", "known_error": "It was 4% from the measured density (root mean square) in 45 oxide glasses and dense films.", "g_per_cm3": 6.48}, "thermal_conductivity": {"method": "Calculated by the harmonic theory of Allen and Feldman, in r²SCAN+rVV10 without spin, by our plane-wave PAW DFT code. That relaxed the cell's atoms again at its volume, to 0.003 eV/Å, and found its force constants by perturbation theory, at 500 eV and Γ. They were interpolated to 4×4×4 wavevectors, with the long-ranged forces of the Born charges. A mode's diffusivity sums its couplings to the others by the heat flux, and we gave that sum's delta function a Gaussian's standard deviation of 1 meV, which is four spacings of the lower half of the modes. The modes have Bose–Einstein statistics, and the structure is frozen at every temperature. Anharmonicity, the long free paths of sound waves, any electrons' heat and a film's interfaces are left out.", "known_error": "It usually reads low, and it failed its check on films. For about 55 bulk oxide glasses at room temperature, it gave a median 0.8 of the measured value, and 0.65 to 1.1 for eight in ten. About a quarter of those were measured as diffusivities, which we multiplied by our own heat capacities. For 19 oxide and nitride films the median was 0.8 too, but that range was 0.5 to 1.6, and it predicted the changes between one laboratory's films no better than assuming none. In–Zn and In–Ga–Zn oxides read 0.45 to 0.75, and no oxide of Hf or Zr could be checked. Other temperatures are nearly unchecked, and the cold values can be much lower still, as Si₃N₄'s was at 100 K.", "cautions": ["Some of these results are doubtful; see the notes after them."], "at_300_k_w_per_m_k": 0.745, "along_x_y_and_z_at_300_k_w_per_m_k": [0.67, 0.801, 0.763], "by_temperature_w_per_m_k": {"100 K": 0.376, "150 K": 0.518, "200 K": 0.62, "250 K": 0.693, "300 K": 0.745, "400 K": 0.81, "500 K": 0.847, "600 K": 0.869}, "notes_on_the_results": {"cautions": ["In this cell, some interpolated modes away from Γ are imaginary, and are left out."]}}, "dielectric_response": {"method": "Perturbation theory in r²SCAN+rVV10 by our DFT code, on a shifted 2×2×2 mesh, with the ions' part from the harmonic modes at Γ. One soft mode can dominate that part in a cell.", "known_error": "These weren't themselves checked against measurements. In 356 oxide cells both constants were a median 2% above those of a method in VASP, whose static constant erred by about 25% against measured oxides. That one was 1.6 to 1.8 times too high for five of nine films with much La or Zr, and only 0.4 to 0.6 of the four highest measured constants, those of Nb₂O₅, SrTa₂O₆, LaLuO₃ and a bismuth borate.", "electronic_dielectric_constant": 5.35, "static_dielectric_constant": 47.3, "mean_born_charges_e": {"Bi": 4.71, "Nb": 6.28, "O": -2.68}}, "run_times": ["r²SCAN+rVV10 relaxation, perturbation theory with a field and Allen–Feldman sums in our DFT code (100 atoms): 699 s on 16 vCPUs (AMD EPYC)."]}